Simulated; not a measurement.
{"formula": "Gd3AlO", "space_group": "Pm-3m", "property": "Bader charges", "method": {"name": "r²SCAN, with Bader's analysis of the density", "program": "our DFT code", "known_error": "In our tests on over 100 crystals, our DFT code's and VASP's mean charges of an element differed by 0.01 e in the median, and by about 0.3 e at most, in perchlorates, where our DFT code's match a calculation with all the electrons."}, "notes": ["A Bader charge is not an oxidation state: in a salt it's usually smaller, and in an alloy it also counts how the atoms share the space.", "Our own script averages the atoms' charges, and gives any maximum of the density on a bond between two like atoms of a non-metal or metalloid to those atoms.", "Electrons between the atoms, as in an electride, count as an atom's unless the density has a maximum there.", "The remaining notes are on the crystal's structure and ground state.", "r²SCAN can choose the wrong magnetic order in a metal."], "caution": "The crystal's structure or ground state is in some doubt; see the notes after the results.", "structure": {"cell": {"a": 4.781}, "sites": [["Gd", "3c", 0, 0.5, 0.5], ["Al", "1a", 0, 0, 0], ["O", "1b", 0.5, 0.5, 0.5]], "relaxed_in": "r²SCAN", "starting_structure": "a calculated one, made by putting other elements into a structure from the Materials Project or the Crystallography Open Database and relaxing it with the learned potential PET-OMat"}, "values": {"mean_charges_e": {"Gd": 1.11, "Al": -1.84, "O": -1.5}, "mean_basin_volumes_Å3": {"Gd": 20.7, "Al": 35.6, "O": 11.6}}, "ground_state": {"method": "r²SCAN", "program": "our DFT code", "energy_above_hull_meV_per_atom": 20, "magnetic_order": "antiferromagnetic"}, "notes_on_the_results": {"notes": ["The remaining notes are on the crystal's structure and ground state.", "In its magnetic order, a distortion strains the crystal by up to 0.9%, which is averaged out in the structure that is given."]}, "run_times": {"this_property": ["Our DFT code, r²SCAN single point with Bader charges (10 atoms, 432 k-points, spin-polarised): 18 s on 16 vCPUs (AMD EPYC)."]}}